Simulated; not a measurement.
{"formula": "Cs2S2O6", "space_group": "P6_3mc", "property": "phonon spectrum", "method": {"name": "harmonic phonons by finite displacements in r²SCAN", "program": "The DFT code for the forces and phonopy 4.13 for the interpolation, with our own scripts for the force constants and sums", "known_error": "In our tests of r²SCAN on insulators without moments, the highest optical frequency at Γ, without any longitudinal shift, was typically 1.3% from the measured one (91 crystals) and the entropy at 298 K 1.2% (62), with nine in ten within about 6 and 4%, but one soft polar mode was 30% too low."}, "notes": ["The force constants are from frozen waves at 4 distinct wavevectors, on a superlattice that is at least 12 Å across.", "The LO–TO splitting is from Born charges and ε∞ found by perturbation theory with r²SCAN.", "The optical frequencies at Γ are without the shift of the longitudinal modes.", "The sums over the modes are given whether or not the crystal survives to each temperature, and leave out anharmonicity and thermal expansion.", "An instability between the calculated wavevectors could be missed, as could a weak one to a uniform strain.", "The Debye temperature is that of a Debye spectrum with the same mean frequency, and can lie far from the usual one, which rests on the sound waves.", "The dispersion's lines are in the reciprocal axes of the conventional cell, and run from Γ up to the wave that doubles the primitive cell. A point with * is interpolated, which is least sure for the lowest branches, and can make a real mode imaginary. At ζ = 0 the longitudinal modes have their shift for that direction.", "The remaining notes are on the crystal's structure and ground state.", "The gap in r²SCAN is typically 20 to 30% too narrow, by our tests."], "values": {"has_imaginary_modes": false, "highest_frequency_cm-1": 1270, "optical_frequencies_at_gamma_cm-1": [35, 35, 39, 39, 42, 50, 50, 50, 54, 63, 80, 80, 81, 81, 81, 95, 97, 97, 97, 97, 101, 119, 123, 194, 194, 197, 197, 267, 268, 311, 311, 313, 313, 505, 505, 506, 506, 536, 536, 537, 537, 551, 595, 688, 691, 979, 1000, 1083, 1083, 1202, 1202, 1210, 1210, 1225, 1225, 1232, 1232], "highest_longitudinal_frequency_at_gamma_cm-1": 1270, "frequencies_at_zone_boundary_cm-1": {"A": [22, 22, 22, 22, 30, 30, 47, 47, 47, 47, 50, 50, 81, 81, 81, 81, 88, 88, 97, 97, 97, 97, 98, 98, 121, 121, 195, 195, 195, 195, 268, 268, 312, 312, 312, 312, 506, 506, 506, 506, 537, 537, 537, 537, 598, 598, 690, 690, 1001, 1001, 1083, 1083, 1206, 1206, 1206, 1206, 1229, 1229, 1229, 1229], "M": [33, 34, 38, 40, 42, 43, 44, 46, 56, 57, 61, 69, 74, 77, 77, 78, 79, 83, 94, 96, 97, 98, 102, 105, 126, 128, 194, 198, 202, 202, 264, 264, 310, 313, 313, 316, 505, 507, 511, 512, 536, 538, 539, 540, 559, 566, 688, 689, 980, 982, 1083, 1083, 1201, 1209, 1211, 1222, 1224, 1232, 1246, 1264], "L": [33, 33, 38, 38, 43, 43, 46, 46, 57, 57, 63, 63, 77, 77, 77, 77, 82, 82, 95, 95, 96, 96, 104, 104, 127, 127, 196, 196, 202, 202, 264, 264, 312, 312, 315, 315, 506, 506, 511, 511, 537, 537, 540, 540, 563, 563, 689, 689, 981, 981, 1083, 1083, 1204, 1204, 1216, 1216, 1229, 1229, 1255, 1255]}, "dispersion_cm-1": {"(ζ, 0, 0)": {"ζ = 0": [0, 0, 0, 35, 35, 39, 39, 42, 50, 50, 50, 54, 63, 80, 80, 81, 81, 82, 95, 97, 97, 97, 101, 119, 123, 132, 194, 194, 197, 197, 267, 268, 311, 311, 313, 313, 505, 506, 506, 513, 536, 536, 537, 537, 551, 595, 688, 691, 979, 1000, 1083, 1083, 1202, 1202, 1210, 1211, 1225, 1232, 1232, 1270], "ζ = 1/4*": [21, 22, 29, 38, 41, 43, 46, 47, 50, 56, 58, 60, 62, 73, 78, 79, 80, 82, 92, 95, 96, 102, 104, 120, 122, 126, 194, 197, 198, 201, 265, 266, 310, 313, 313, 314, 505, 506, 508, 513, 536, 537, 538, 538, 553, 582, 689, 689, 979, 990, 1083, 1083, 1202, 1209, 1209, 1216, 1225, 1232, 1239, 1267], "ζ = 1/2": [33, 34, 38, 40, 42, 43, 44, 46, 56, 57, 61, 69, 74, 77, 77, 78, 79, 83, 94, 96, 97, 98, 102, 105, 126, 128, 194, 198, 202, 202, 264, 264, 310, 313, 313, 316, 505, 507, 511, 512, 536, 538, 539, 540, 559, 566, 688, 689, 980, 982, 1083, 1083, 1201, 1209, 1211, 1222, 1224, 1232, 1246, 1264]}, "(ζ, ζ, 0)": {"ζ = 0": [0, 0, 0, 35, 35, 39, 39, 42, 50, 50, 50, 54, 63, 80, 80, 81, 81, 82, 95, 97, 97, 97, 101, 119, 123, 132, 194, 194, 197, 197, 267, 268, 311, 311, 313, 313, 505, 506, 506, 513, 536, 536, 537, 537, 551, 595, 688, 691, 979, 1000, 1083, 1083, 1202, 1202, 1210, 1211, 1225, 1232, 1232, 1270], "ζ = 1/3*": [34, 34, 39, 44, 47, 47, 50, 55, 55, 56, 62, 62, 73, 76, 76, 79, 81, 81, 90, 90, 100, 101, 104, 104, 128, 128, 198, 198, 198, 201, 264, 264, 309, 314, 314, 315, 507, 508, 508, 509, 538, 538, 539, 540, 562, 562, 689, 689, 981, 981, 1083, 1083, 1202, 1212, 1212, 1214, 1237, 1240, 1240, 1254], "ζ = 1/2": [33, 34, 38, 40, 42, 43, 44, 46, 56, 57, 61, 69, 74, 77, 77, 78, 79, 83, 94, 96, 97, 98, 102, 105, 126, 128, 194, 198, 202, 202, 264, 264, 310, 313, 313, 316, 505, 507, 511, 512, 536, 538, 539, 540, 559, 566, 688, 689, 980, 982, 1083, 1083, 1201, 1209, 1211, 1222, 1224, 1232, 1246, 1264]}, "(0, 0, ζ)": {"ζ = 0": [0, 0, 0, 35, 35, 39, 39, 42, 50, 50, 51, 54, 80, 80, 81, 81, 81, 93, 95, 97, 97, 97, 97, 101, 119, 123, 194, 194, 197, 197, 267, 268, 311, 311, 313, 313, 505, 505, 506, 506, 536, 536, 537, 537, 595, 600, 689, 691, 1000, 1001, 1083, 1083, 1202, 1202, 1210, 1210, 1225, 1225, 1232, 1232], "ζ = 1/4*": [11, 11, 16, 30, 30, 39, 43, 43, 49, 49, 51, 52, 80, 80, 81, 81, 84, 91, 96, 97, 97, 97, 97, 100, 120, 123, 194, 194, 197, 197, 267, 268, 311, 311, 313, 313, 505, 505, 506, 506, 536, 536, 537, 537, 596, 599, 689, 691, 1000, 1001, 1083, 1083, 1203, 1203, 1208, 1208, 1226, 1226, 1231, 1231], "ζ = 1/2": [22, 22, 22, 22, 30, 30, 47, 47, 47, 47, 50, 50, 81, 81, 81, 81, 88, 88, 97, 97, 97, 97, 98, 98, 121, 121, 195, 195, 195, 195, 268, 268, 312, 312, 312, 312, 506, 506, 506, 506, 537, 537, 537, 537, 598, 598, 690, 690, 1001, 1001, 1083, 1083, 1206, 1206, 1206, 1206, 1229, 1229, 1229, 1229]}}, "density_of_states": {"bin_width_cm-1": 100, "percent_of_modes": [35, 13, 5, 7, 0, 17, 3, 0, 0, 3, 3, 0, 13]}, "mean_frequency_cm-1": 418, "mean_frequency_by_element_cm-1": {"Cs": 56, "S": 633, "O": 466}, "debye_temperature_of_the_mean_frequency_K": 801, "widest_gap_cm-1": 288, "branch_groups": [{"branches": 26, "range_cm-1": [0, 132], "kinetic_energy_percent": {"Cs": 46, "O": 42, "S": 12}}, {"branches": 4, "range_cm-1": [194, 202], "kinetic_energy_percent": {"O": 97}}, {"branches": 2, "range_cm-1": [264, 268], "kinetic_energy_percent": {"O": 76, "S": 24}}, {"branches": 4, "range_cm-1": [309, 316], "kinetic_energy_percent": {"O": 87, "S": 13}}, {"branches": 4, "range_cm-1": [505, 513], "kinetic_energy_percent": {"O": 86, "S": 14}}, {"branches": 4, "range_cm-1": [536, 540], "kinetic_energy_percent": {"O": 77, "S": 23}}, {"branches": 2, "range_cm-1": [551, 600], "kinetic_energy_percent": {"S": 50, "O": 50}}, {"branches": 2, "range_cm-1": [688, 691], "kinetic_energy_percent": {"S": 54, "O": 46}}, {"branches": 2, "range_cm-1": [979, 1001], "kinetic_energy_percent": {"O": 93}}, {"branches": 2, "range_cm-1": [1083, 1083], "kinetic_energy_percent": {"O": 78, "S": 22}}, {"branches": 8, "range_cm-1": [1201, 1270], "kinetic_energy_percent": {"O": 56, "S": 44}}], "zero_point_energy_meV_per_atom": 77.7, "vibrational_free_energy_meV_per_atom": {"50 K": 76, "100 K": 72, "200 K": 53, "298 K": 27, "600 K": -85, "1000 K": -287}, "vibrational_entropy_J_per_K_mol_atoms": {"50 K": 6.0, "100 K": 12.7, "200 K": 21.9, "298 K": 28.5, "600 K": 42.4, "1000 K": 54.1}, "isochoric_heat_capacity_J_per_K_mol_atoms": {"50 K": 7.8, "100 K": 11.5, "200 K": 15.3, "298 K": 17.8, "600 K": 21.8, "1000 K": 23.6}, "isochoric_specific_heat_at_298_K_J_per_g_K": 0.417, "mean_on_site_force_constant_N_per_m": {"Cs": 29, "S": 1152, "O": 355}, "rms_displacement_along_one_axis_at_298_K_Å": {"Cs": 0.175, "S": 0.154, "O": 0.191}, "rms_displacement_along_one_axis_at_0_K_Å": {"Cs": 0.052, "S": 0.054, "O": 0.077}, "rms_displacement_by_axis_at_298_K_Å": {"Cs": {"c": 0.205, "perpendicular to c": 0.157}, "S": {"c": 0.161, "perpendicular to c": 0.151}, "O": {"c": 0.202, "perpendicular to c": 0.185}}}, "measured": ["Measured: Debye temperature 180.2 K (hexagonal, 293 K, from elastic constants, Hill average of room-temperature constants)."], "structure": {"cell": {"a": 6.349, "c": 11.672}, "sites": [["Cs", "2a", 0, 0, 0], ["Cs", "2b", "1/3", "2/3", 0.2395], ["S", "2b", "1/3", "2/3", 0.7207], ["S", "2b", "1/3", "2/3", 0.9053], ["O", "6c", 0.2044, 0.7956, 0.6909], ["O", "6c", 0.4619, 0.5381, 0.9376]], "relaxed_in": "r²SCAN", "starting_structure": "a measured one from the Crystallography Open Database"}, "ground_state": {"method": "r²SCAN", "program": "dft", "energy_above_hull_meV_per_atom": 18, "magnetic_order": "none"}, "notes_on_the_results": {"notes": ["The zone's boundary is listed only where a wave doubles the cell. The softest mode there has 63% of its kinetic energy on Cs, 23% on O and 14% on S, and moves the atoms mostly perpendicular to c."]}, "run_times": {"this_property": ["r²SCAN single point, 17 runs (20 atoms, 32 k-points): 17 to 28 s each on 4 vCPUs (AMD EPYC), summing to 6.4 min.", "r²SCAN single point, 44 runs (40 atoms, 16 k-points): 13 to 19 s each on 16 vCPUs (AMD EPYC), summing to 12 min.", "r²SCAN DFPT permittivity and Born charges with their ground state (20 atoms, 32 k-points, further k-points of its own for the field's response): 12 s on 16 vCPUs (AMD EPYC).", "phonopy, phonon spectrum and thermal properties from given force constants (20 atoms): 6 s on 4 vCPUs (AMD EPYC).", "phonopy, phonon density of states from given force constants (20 atoms): 3 s on 4 vCPUs (AMD EPYC).", "phonopy, phonon dispersion from given force constants (20 atoms): 3 s on 4 vCPUs (AMD EPYC).", "Together these used 3.6 vCPU-hours."]}}